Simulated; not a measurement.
{"formula": "Pt2CrSe6", "space_group": "C2/m", "property": "magnetic moments under pressure", "method": {"name": "r²SCAN+rVV10, from cells of slightly less and more volume with the shape and atoms relaxed, at 0 K", "program": "dft", "known_error": "In our tests of r²SCAN on three strongly magnetic metals, the net moment's fall with pressure was within 12% of the measured one in two of them, but three times too small in YFe₂, and in 29 crystals whose d ln m/d ln V was 1 or more, another meta-GGA found no magnetic order in half, and typically differed by a factor of two in the rest."}, "notes": ["Its molecules, chains or layers are only weakly bound to one another, so the modulus, and any slope per GPa, is rough.", "The values leave out spin–orbit coupling.", "The remaining notes are on the crystal's structure and ground state.", "Without a U, r²SCAN+rVV10 can turn an insulating sulfide or selenide with moments into a metal, as r²SCAN did GaV₄S₈ in our tests, though most such metals had no gap in HSE06 either.", "r²SCAN+rVV10 can give a metal moments that are too large, or that the real one lacks, and can choose the wrong order."], "values": {"log_moment_slope_with_log_volume": 0.45, "hydrostatic_bulk_modulus_GPa": 44.3}, "structure": {"cell": {"a": 11.425, "b": 3.69, "c": 10.235, "beta": 115.25}, "sites": [["Pt", "4i", 0.3367, 0, 0.67], ["Cr", "2a", 0, 0, 0], ["Se", "4i", 0.001, 0, 0.7544], ["Se", "4i", 0.3266, 0, 0.4205], ["Se", "4i", 0.3347, 0, 0.914]], "relaxed_in": "r²SCAN+rVV10", "starting_structure": "a calculated one from the Alexandria database"}, "ground_state": {"method": "r²SCAN+rVV10", "program": "dft", "energy_above_hull_meV_per_atom": 39, "magnetic_order": "ferromagnetic"}, "notes_on_the_results": {"notes": ["With 2% less and more volume (steps of 0.02 in ln V), and the shape and atoms relaxed, in the same magnetic order, the pressure changes by +0.97 and −0.80 GPa, which is a bulk modulus of 44.3 GPa. Each 1% of volume changes a by 0.62%, b by 0.16% and c by 0.39%, and the angles too.", "The integral of the spin density's size, which is 0.42 μB per atom, changes by −0.86% when squeezed and by +0.93% when stretched, so d ln m/d ln V is 0.45. The net moment changes by +0.021 and −0.026 μB per formula unit."]}, "run_times": {"this_property": ["r²SCAN+rVV10 relaxation in a fixed cell, 9 runs (9 atoms, 540 k-points, spin-polarised): from 30 s (1 step) to 74 s (4 steps) on 16 vCPUs (AMD EPYC), summing to 7.5 min."]}}